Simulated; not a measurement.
{"formula": "NiAu6Zn5", "space_group": "Immm", "property": "electric field gradients and quadrupole couplings", "method": {"name": "r²SCAN", "program": "dft", "known_error": "These runs use's own PAW data, which differ from the ground state's."}, "notes": ["The gradients are for atoms at rest. Vzz is the tensor's principal value of largest size. A coupling is the size of eQVzz/h, for the isotope's tabulated quadrupole moment Q (Stone, IAEA, INDC(NDS)-0833, 2021). A site's number counts its element's sites in the structure's order.", "Spin–orbit coupling is left out, which can move the gradients at and beside Au. In our tests it moved some heavy elements' by next to nothing, and Bi's in Bi₂Se₃ by over half."], "caution": "Some of these results are doubtful; see the notes after them.", "structure": {"cell": {"a": 4.35, "b": 6.447, "c": 13.078}, "sites": [["Ni", "2a", 0, 0, 0], ["Au", "4h", 0, 0.2534, 0.5], ["Au", "8l", 0, 0.2476, 0.1653], ["Zn", "2d", 0.5, 0, 0.5], ["Zn", "4i", 0, 0, 0.3337], ["Zn", "4j", 0.5, 0, 0.1648]], "relaxed_in": "r²SCAN", "starting_structure": "a calculated one from the Alexandria database"}, "values": {"sites": {"Ni": {"Vzz_1e21_V_per_m2": null}, "Au1": {"Vzz_1e21_V_per_m2": -7.03, "asymmetry": 0.35, "Vzz_axis": "along a", "isotope": "197Au", "quadrupole_coupling_size_MHz": 93.0, "highest_NQR_line_MHz": 47.5}, "Au2": {"Vzz_1e21_V_per_m2": -6.95, "asymmetry": 0.6, "Vzz_axis": "at 12° to its shortest bond (to Ni)", "isotope": "197Au", "quadrupole_coupling_size_MHz": 92.0, "highest_NQR_line_MHz": 48.7}, "Zn1": {"Vzz_1e21_V_per_m2": -1.36, "asymmetry": 0.55, "isotope": "67Zn", "quadrupole_coupling_size_MHz": 4.01, "highest_NQR_line_MHz": 1.14}, "Zn2": {"Vzz_1e21_V_per_m2": null}, "Zn3": {"Vzz_1e21_V_per_m2": 0.64, "asymmetry": 0.15, "isotope": "67Zn", "quadrupole_coupling_size_MHz": 1.9, "highest_NQR_line_MHz": 0.566}}}, "ground_state": {"method": "r²SCAN", "program": "dft", "energy_above_hull_meV_per_atom": 32, "magnetic_order": "none"}, "notes_on_the_results": {"notes": ["In 10²¹ V/m², Vzz comes out as +0.28 (asymmetry 0.14) at Ni and +0.16 (asymmetry 0.32) at Zn2. That isn't given as a value, since it changes much with the k-points.", "At Au2, a coarser mesh of k-points changes the gradient by 5%.", "By Löwdin's projections in the DFT code, Au1's d orbitals hold 9.77 electrons, and dxy + dx²−y² − (dxz + dyz)/2 − dz² is 0.00, with z along the axis of Vzz; Au2's d orbitals hold 9.78 electrons, and dxy + dx²−y² − (dxz + dyz)/2 − dz² is 0.00, with z along the axis of Vzz. These counts move charge from anions to cations, so they compare only between sites with like neighbours, and to about 0.03 electron. A positive imbalance makes Vzz more positive, but uneven p orbitals, which aren't counted, often outweigh it.", "The gradient at Au1 and Au2 is less sure than the known error says. Those of linear gold(I) were 11 to 38% too small, and those of square-planar gold(III) up to 1.9 mm/s off, most of all where the measured one is near zero.", "At Zn1 and Zn3, a coarser mesh of k-points may change the gradient by up to a quarter, or by 0.04 × 10²¹ V/m² where it is small."]}, "run_times": {"this_property": ["r²SCAN single point with electric field gradients (12 atoms, 1,024 k-points): 48 s on 4 vCPUs (Intel Xeon).", "r²SCAN single point with electric field gradients on a coarser k-mesh as a check (12 atoms, 480 k-points): 36 s on 4 vCPUs (Intel Xeon).", "r²SCAN single point (12 atoms, 480 k-points): 53 s on 4 vCPUs (AMD EPYC).", "Together these used 9.1 vCPU-minutes."]}}